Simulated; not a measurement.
{"material": "amorphous Fe₇₈P₁₂B₁₀", "nominal_atomic_percent": {"B": 10.0, "Fe": 78.0, "P": 12.0}, "how_its_cells_were_made": "The learned potential PET-OMat-S 1.0 cooled 4 melts of about 100 atoms (starting temperature 2500 to 2800 K) at 68 to 78 K/ps, with its pressure corrected to DFT's, to 45% of their starting temperature, and then to 300 K in a few ps. VASP, in r²SCAN at one k-point, with collinear spin from a ferromagnetic start, then relaxed each glass's atoms and volume at 0 K. So fast a quench leaves more disorder than a real glass has, and the composition may really crystallise or unmix.", "cell": "Number 2 of 4. One cell's values scatter about the glass's.", "atoms_in_the_cell": {"B": 10, "Fe": 78, "P": 12}, "structure": {"method": "A learned potential's quench, relaxed in r²SCAN by VASP.", "cubic_cell_side_angstrom": 10.401, "positions_angstrom": {"B": [[6.28, 4.1, 1.62], [10.36, 4.74, 0.13], [0.13, 8.97, 7.72], [7.23, 0.64, 2.46], [6.94, 6.43, 6.4], [1.47, 10.35, 2.69], [10.35, 0.36, 3.49], [0.87, 1.84, 0.29], [3.04, 6.45, 9.6], [0.51, 3.24, 9.71]], "Fe": [[4.74, 2.82, 5.37], [3.54, 4.92, 5.06], [5.26, 10.19, 7.59], [8.78, 6.78, 2.27], [6.2, 4.11, 9.88], [7.44, 1.29, 8.59], [9.82, 3.94, 4.89], [10.29, 8.85, 2.94], [1.33, 5.0, 8.8], [6.05, 7.61, 7.91], [6.95, 6.54, 4.07], [4.6, 7.03, 3.3], [7.54, 5.67, 8.37], [1.6, 5.99, 0.51], [8.87, 3.75, 9.07], [0.62, 7.04, 7.08], [5.36, 4.74, 3.46], [2.14, 9.07, 7.08], [0.68, 2.99, 7.42], [4.31, 8.99, 4.78], [5.27, 4.97, 7.39], [3.66, 4.44, 9.43], [2.38, 2.39, 9.32], [9.43, 9.46, 9.34], [1.07, 2.06, 2.93], [0.41, 6.73, 4.35], [6.16, 2.46, 3.22], [9.71, 3.01, 1.06], [1.39, 10.34, 9.37], [2.91, 1.16, 7.37], [2.56, 7.32, 5.29], [3.14, 6.28, 7.52], [7.57, 7.58, 10.19], [3.75, 0.31, 9.66], [0.54, 0.6, 7.2], [5.53, 8.89, 0.2], [2.39, 8.49, 3.24], [8.66, 10.3, 6.97], [5.37, 0.56, 1.66], [0.02, 4.89, 2.34], [1.35, 5.02, 6.03], [1.93, 3.67, 0.99], [3.65, 8.42, 9.07], [9.66, 6.47, 9.47], [6.6, 1.32, 6.13], [7.66, 10.38, 0.49], [1.67, 9.08, 0.94], [6.78, 4.36, 5.52], [5.21, 6.39, 9.69], [7.37, 2.38, 0.97], [2.59, 5.79, 2.95], [3.1, 3.7, 7.22], [10.26, 8.93, 5.6], [3.51, 0.75, 3.34], [7.03, 8.78, 2.47], [6.35, 6.28, 1.57], [4.84, 2.41, 8.37], [6.93, 8.69, 5.77], [4.21, 5.07, 1.25], [8.82, 2.54, 6.89], [10.06, 1.42, 5.19], [9.72, 1.47, 9.29], [5.1, 6.63, 5.6], [8.22, 5.0, 0.68], [8.84, 6.17, 5.59], [2.54, 1.1, 1.19], [2.11, 2.41, 5.33], [5.91, 0.22, 4.11], [4.53, 2.71, 0.79], [3.56, 7.5, 0.99], [8.29, 10.3, 4.24], [1.71, 10.31, 4.84], [1.38, 7.77, 9.24], [7.97, 4.37, 3.06], [3.49, 3.16, 3.0], [10.26, 0.38, 1.26], [8.63, 7.75, 7.51], [8.91, 1.79, 2.85]], "P": [[7.24, 9.35, 8.62], [5.77, 1.12, 9.99], [6.87, 3.37, 7.74], [0.91, 7.11, 2.15], [4.09, 0.66, 5.59], [9.78, 5.04, 7.3], [8.63, 8.03, 4.21], [4.5, 9.13, 2.45], [8.0, 2.53, 4.72], [9.13, 8.73, 1.05], [4.22, 8.22, 6.85], [1.51, 4.11, 3.9]]}}, "density": {"method": "The volume that VASP's r²SCAN gave after the learned potential's quench.", "known_error": "Against 31 measured amorphous metals it was 3% high on average, and its root-mean-square error in a change was 9%.", "g_per_cm3": 7.14}}